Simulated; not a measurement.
{"formula": "MnCrTi3(PO4)6", "space_group": "P1", "property": "relaxed structure and formation energy", "method": {"name": "r²SCAN+U (U = 1.7 eV on Mn, 1 eV on Cr and 1.4 eV on Ti)", "program": "dft", "known_error": "On oxides and halides with a U in our tests, it missed measured formation enthalpies by 0.03 eV per atom and volumes by 1% on average. Its competing phases and elements may have used one too. Put on one zero, their energies agreed within 0.13 meV per atom in nine of ten, but about one magnetic run in fifty ended in another state."}, "notes": ["A learned potential took the relaxation's first steps, and DFT finished it. No distortion of lower symmetry was looked for, except any that an order of spins or orbitals brings, so the crystal may be unstable against one.", "The hull is built from a list of measured and predicted phases of these elements, in the same method. Most of those were relaxed by a learned potential and then loosely by DFT, which in a few left the potential's cell as it was.", "The energies of the metals with a U, and of O₂, F₂ and Cl₂, each have a shift that is fitted to measured formation enthalpies.", "A label such as Ti1 counts that element's sites, in the structure's order.", "The formation energy is relative to Mn's fitted energy, Cr's fitted energy, Ti's fitted energy, black P (measured enthalpies usually start from red P or else from white P, which lies higher) and O₂'s fitted energy.", "In our tests on oxides, the gap in r²SCAN with a U missed measured ones by 0.5 eV on average, and was about as often too wide as too narrow.", "r²SCAN+U can choose the wrong magnetic order, or give one to a crystal that really has none.", "With a U, an order of the d orbitals can distort a crystal far more than it really does."], "caution": "Some of these results are doubtful; see the notes after them.", "structure": {"cell": {"a": 8.53, "b": 8.531, "c": 8.533, "alpha": 119.95, "beta": 119.75, "gamma": 90.11}, "sites": [["Mn", "1a", 0, 0, 0], ["Cr", "1a", 0.8544, 0.1483, 0.7139], ["Ti", "1a", 0.1438, 0.853, 0.2916], ["Ti", "1a", 0.3638, 0.6351, 0.7332], ["Ti", "1a", 0.6305, 0.3646, 0.268], ["P", "1a", 0.0267, 0.2459, 0.4914], ["P", "1a", 0.2434, 0.4548, 0.2144], ["P", "1a", 0.4588, 0.9712, 0.2146], ["P", "1a", 0.5425, 0.0317, 0.7881], ["P", "1a", 0.75, 0.5393, 0.784], ["P", "1a", 0.9661, 0.7567, 0.5133], ["O", "1a", 0.0033, 0.8191, 0.3908], ["O", "1a", 0.058, 0.0842, 0.326], ["O", "1a", 0.081, 0.2593, 0.0219], ["O", "1a", 0.1386, 0.719, 0.6495], ["O", "1a", 0.1792, 0.6158, 0.1932], ["O", "1a", 0.2091, 0.4195, 0.6659], ["O", "1a", 0.2617, 0.9391, 0.1808], ["O", "1a", 0.2863, 0.4893, 0.426], ["O", "1a", 0.3801, 0.9893, 0.5656], ["O", "1a", 0.4147, 0.4508, 0.2009], ["O", "1a", 0.4479, 0.7855, 0.0321], ["O", "1a", 0.4848, 0.1367, 0.1975], ["O", "1a", 0.514, 0.8621, 0.7974], ["O", "1a", 0.5518, 0.2167, 0.9673], ["O", "1a", 0.5798, 0.5462, 0.7995], ["O", "1a", 0.6195, 0.0121, 0.4346], ["O", "1a", 0.7056, 0.5034, 0.5718], ["O", "1a", 0.7381, 0.0652, 0.8185], ["O", "1a", 0.7846, 0.5834, 0.3391], ["O", "1a", 0.8175, 0.3818, 0.8131], ["O", "1a", 0.856, 0.2849, 0.3561], ["O", "1a", 0.9132, 0.7353, 0.9745], ["O", "1a", 0.9349, 0.92, 0.6782], ["O", "1a", 0.9963, 0.1873, 0.6216]], "relaxed_in": "r²SCAN+U (U = 1.7 eV on Mn, 1 eV on Cr and 1.4 eV on Ti)", "before_relaxation": {"source": "a calculated one from the Materials Project", "space_group": "R3", "cell": {"a": 8.657, "c": 21.101}, "sites": [["Mn", "3a", 0, 0, 0], ["Cr", "3a", 0, 0, 0.1442], ["Ti", "3a", 0, 0, 0.3644], ["Ti", "3a", 0, 0, 0.6348], ["Ti", "3a", 0, 0, 0.8536], ["P", "9b", 0.0048, 0.7129, 0.7478], ["P", "9b", 0.0492, 0.3782, 0.9182], ["O", "9b", 0.0006, 0.1925, 0.19], ["O", "9b", 0.0022, 0.8129, 0.8088], ["O", "9b", 0.0115, 0.8197, 0.6893], ["O", "9b", 0.0216, 0.8282, 0.4169], ["O", "9b", 0.0269, 0.1867, 0.9211], ["O", "9b", 0.1544, 0.4772, 0.9773], ["O", "9b", 0.1608, 0.4732, 0.2507], ["O", "9b", 0.1739, 0.6918, 0.7458]]}}, "values": {"formation_energy_eV_per_atom": -2.669, "energy_above_hull_meV_per_atom": 22, "band_gap_eV": 0.52, "gap_is_direct": false, "least_direct_gap_eV": 0.54, "density_g_per_cm3": 3.09, "volume_Å3_per_atom": 12.59, "magnetic_order": "ferromagnetic", "kind_of_order_is_decided_in_this_method": false, "net_moment_μB_per_formula_unit": 7.0, "dimensions_of_bonding": 3, "is_polar": true, "nearest_neighbours_Å": {"P–O": 1.51, "Cr–O": 1.84, "Ti–O": 1.86, "Mn–O": 2.2}, "neighbours": {"Mn": "6 O at 2.20 to 2.27 Å", "Cr": "6 O at 1.84 to 2.00 Å [CrO₆ octahedron, angles 79 to 96°]", "Ti1, Ti2 and Ti3": "6 O at 1.86 to 2.05 Å [TiO₆ octahedron, uneven bonds, angles 79 to 97°]", "P1, P2, P3, P4, P5 and P6": "4 O at 1.51 to 1.56 Å", "O1, O4, O5, O6, O8, O9, O10, O11, O12, O13, O14, O15, O17, O19 and O21": "1 P at 1.51 to 1.54 Å and 1 Ti at 1.86 to 1.98 Å (P–O–Ti 143 to 160°)", "O2, O7 and O22": "1 P at 1.55 to 1.56 Å, 1 Ti at 2.02 to 2.05 Å and 1 Mn at 2.24 to 2.27 Å", "O3, O18 and O23": "1 P at 1.55 to 1.56 Å, 1 Cr at 1.95 to 2.00 Å and 1 Mn at 2.20 to 2.26 Å", "O16, O20 and O24": "1 P at 1.52 to 1.55 Å and 1 Cr at 1.84 to 1.88 Å (P–O–Cr 151 to 157°)"}, "shortest_distances_of_other_pairs_Å": {"Mn–Cr": 3.03, "Mn–Ti": 3.06}, "lowest_mixture_of_other_formulas": [{"formula": "MnTi4(PO4)6", "space_group": "R-3", "share_of_atoms": 0.5, "formation_energy_eV_per_atom": -2.8, "structure_is_from": "the Materials Project"}, {"formula": "TiP2O7", "space_group": "P2_1/c", "share_of_atoms": 0.286, "formation_energy_eV_per_atom": -2.761, "structure_is_by_analogy": true}, {"formula": "CrPO4", "space_group": "Imma", "share_of_atoms": 0.171, "formation_energy_eV_per_atom": -2.47, "structure_is_from": "the Materials Project"}, {"formula": "MnO2", "space_group": "P4_2/mnm", "share_of_atoms": 0.043, "formation_energy_eV_per_atom": -1.836, "structure_is_from": "the Materials Project"}], "energy_above_that_mixture_meV_per_atom": 22}, "notes_on_the_results": {"notes": ["The crystal's relaxation began in space group R3 with 35 atoms in the primitive cell, and didn't keep that symmetry.", "Through its 6 O, Mn shares faces with 1 Cr and 1 Ti, and corners with 6 P. Through its 6 O, Cr shares a face with 1 Mn, and corners with 6 P. Through its 6 O, Ti1 shares a face with 1 Mn, and corners with 6 P. Through their 6 O, Ti2 and Ti3 each share corners with 6 P. Through its 4 O, each P shares corners with 1 Mn, 1 Cr and 3 Ti.", "No other structure of this formula was found to lie lower.", "The magnetic order is undecided, since the lowest states are too close to rank with confidence.", "Occupations of the d shells' natural orbitals, out of 1 for each spin, with U = 1 eV on Cr and 1.7 eV on Mn and 1.4 eV on Ti: Mn, majority 1.00 × 2, 0.99 × 2, 0.98 and minority 0.07 × 2, 0.02 × 2, 0.01; Cr, majority 0.97 × 2, 0.45, 0.37, 0.33 and minority 0.29, 0.28, 0.19, 0.14, 0.12; Ti3, 0.27 × 2, 0.17 × 2, 0.16 in both spins; Ti2, 0.27, 0.26, 0.17 × 2, 0.16 in both spins. Other sites are left out.", "The electrons with a U may settle in several states, and this is the lowest that a search found in this cell. The orbitals with a U have less symmetry than the starting structure, and the atoms were free to follow.", "The band gap is indirect, from the zone-boundary point k = (0.5, 0, 0) to Γ. Both edges of the gap belong to the majority spin. The least direct gap within one spin lies at Γ. Here k is in the reciprocal axes of the conventional cell."]}, "run_times": {"relaxation_and_ground_state": ["The learned potential PET-OMat, first guess at the structure, which DFT may not use (35 atoms): 11 s on 4 vCPUs (Intel Xeon).", "r²SCAN+U single point (35 atoms, 3×3×3 k-mesh, spin-polarised): 36 s on 16 vCPUs (AMD EPYC).", "r²SCAN+U search for the lowest filling of the orbitals, 3 runs (35 atoms, spin-polarised, light settings): from 66 s (8 k-points) to 9.5 min (9 k-points) on 4 vCPUs (AMD EPYC), summing to 15 min.", "r²SCAN+U single point, 30 runs (spin-polarised): from 19 s (35 atoms, 3×3×3 k-mesh, light settings) to 5.7 min (70 atoms, 80 k-points) on 16 vCPUs (AMD EPYC), summing to 49 min.", "r²SCAN+U single point (140 atoms, 40 k-points, spin-polarised): 8.5 min on 32 vCPUs (AMD EPYC).", "r²SCAN+U relaxation, 5 runs (35 atoms, spin-polarised): from 2.6 min (108 k-points, 2 steps) to 8.9 min (98 k-points, 14 steps) on 16 vCPUs (AMD EPYC), summing to 23 min.", "r²SCAN+U single point with band energies, 2 runs (35 atoms, 160 k-points, spin-polarised): 2.6 min (bands at 45 k-points) and 4.4 min (bands at 228 k-points) on 16 vCPUs (AMD EPYC).", "Together these used 27 vCPU-hours."]}}